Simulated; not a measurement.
{"formula": "Ag5(PO4)Se", "space_group": "P4/nmm", "property": "point defect", "of": {"defect": "Se vacancy"}, "method": {"name": "r²SCAN supercell at one k-point, searched from several starting structures in PBEsol, corrected for its size, and set against HSE06's band edges", "program": "VASP 6.6.1, with our DFT code for the band edges and the permittivity, and pydefect 0.10.1 for the correction", "known_error": "Seven anion vacancies' levels were 0.6 eV from measured ones on average; formation energies were 0.5 eV off for Schottky and Frenkel pairs, nearly all in halides, and a like calculation of neutral oxygen vacancies was 0.8 eV off."}, "notes": ["Charges from +2 to 0 were calculated, in a supercell of 66 atoms whose images lie 9.7 Å apart. There, at one mean-value k-point, away from Γ, VASP relaxed five defect structures with PBEsol, and then, with r²SCAN, the best at each charge that the defect held. A relaxation stops, often at its first step in the second functional, once it is predicted to gain under 4 meV more in the first or 8 meV in the second, and that gain is counted. One that runs out of steps may have up to 50 meV left. The size correction (after Kumagai and Oba) uses a static permittivity of 10.4 to 15.1 by axis.", "O₂ is taken as no richer than at 1000 K and 1 bar, and all else is at 0 K.", "The remaining notes are on the crystal's structure and ground state.", "r²SCAN puts Cu's and Ag's filled d levels too high, so such a compound's gap is typically 0.8 to 1.5 eV too narrow, and can close."], "caution": "Some of these results are doubtful; see the notes after them.", "structure": {"origin_choice": 2, "cell": {"a": 6.872, "c": 7.29}, "sites": [["Ag", "2c", 0.25, 0.25, 0.0308], ["Ag", "8j", 0.032, 0.032, 0.3053], ["P", "2a", 0.75, 0.25, 0], ["O", "8i", 0.25, 0.5656, 0.8775], ["Se", "2c", 0.25, 0.25, 0.5082]], "relaxed_in": "r²SCAN", "starting_structure": "a calculated one from the Materials Project"}, "values": {"host_band_gap_eV": 1.35, "stable_charges": [0], "further_charges_may_be_stable": true, "transition_levels": [], "formation_energy_with_fermi_level_at_valence_band_top_eV": {"0": 0.9}, "formation_energy_with_fermi_level_in_mid_gap_eV": 0.9, "growth_for_these_energies": {"favours_the_defect": "most", "chemical_potentials_from_elements_at_0_K_eV": {"Se": -0.84}, "in_equilibrium_with": ["elemental Ag", "solid Ag₃PO₄ (structure by analogy)"]}, "opposite_growth": {"chemical_potentials_from_elements_at_0_K_eV": {"Se": 0.0}, "in_equilibrium_with": ["elemental Se"], "adds_to_formation_energy_eV": 0.84}}, "ground_state": {"method": "r²SCAN", "program": "our DFT code", "energy_above_hull_meV_per_atom": 0, "magnetic_order": "none"}, "notes_on_the_results": {"notes": ["Aligned by the mean electrostatic potential, HSE06's valence-band top lies 0.53 eV below r²SCAN's, and its conduction-band bottom 0.22 eV above r²SCAN's, whose gap is 0.60 eV with the supercell's settings. Unless it is said below, a deep level stays put while those edges move, so its depth changes by that edge's shift.", "The defect is neutral at every Fermi level, with no level in the gap.", "At a charge of 0, its 8 nearest Ag (at first 2.58 to 3.06 Å away) move about 0.05 Å inwards.", "No run was made at a negative charge, since the search stops where PBEsol shows no level of the defect's own for more electrons, so such a state isn't ruled out."]}, "run_times": {"this_property": ["Our DFT code, r²SCAN single point (22 atoms, 36 k-points): 24 s on 4 vCPUs (Intel Xeon).", "Our DFT code, HSE06 single point with band energies (22 atoms, 54 k-points, bands at 1 k-point): 3.4 min on 16 vCPUs (Intel Xeon).", "Our DFT code, r²SCAN single point with band energies (22 atoms, 54 k-points, bands at 4 k-points): 37 s on 4 vCPUs (Intel Xeon).", "Our DFT code, r²SCAN DFPT Γ-point phonons, permittivity and Born charges with their ground state (22 atoms, 5×5×5 k-mesh, 8×8×8 k-mesh for the density and further k-points of its own for the field's response): 18 s on one H100 GPU.", "pydefect, finite-size charge corrections, 3 runs: 2 to 3 s each on 4 vCPUs (AMD EPYC), summing to 8 s.", "Its runs, timed or not, include those on the perfect crystal, and any on an element, but not those behind its hull of competing phases."]}}